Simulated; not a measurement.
{"formula": "Sr4CuIn3", "space_group": "Pmm2", "property": "electric field gradients and quadrupole couplings", "method": {"name": "r²SCAN", "program": "dft", "known_error": "In our tests on 74 crystals, 83 quadrupole couplings of various elements lay typically 10% from the measured ones, and within 25% four times in five, though small ones can be far off."}, "notes": ["The gradients are for atoms at rest. Vzz is the tensor's principal value of largest size. A coupling is the size of eQVzz/h, for the isotope's tabulated quadrupole moment Q (Stone, IAEA, INDC(NDS)-0833, 2021). A site's number counts its element's sites in the structure's order.", "Spin–orbit coupling is left out, which can move the gradients at and beside In. In our tests it moved some heavy elements' by next to nothing, and Bi's in Bi₂Se₃ by over half."], "caution": "Some of these results are doubtful; see the notes after them.", "values": {"sites": {"Sr1": {"Vzz_1e21_V_per_m2": 2.76, "asymmetry": 0.95, "isotope": "87Sr", "quadrupole_coupling_size_MHz": 20.3, "highest_NQR_line_MHz": 3.13}, "Sr2": {"Vzz_1e21_V_per_m2": -1.79, "asymmetry": 0.44, "isotope": "87Sr", "quadrupole_coupling_size_MHz": 13.2, "highest_NQR_line_MHz": 2.17}, "Sr3": {"Vzz_1e21_V_per_m2": 0.99, "asymmetry": 0.56, "isotope": "87Sr", "quadrupole_coupling_size_MHz": 7.31, "highest_NQR_line_MHz": 1.19}, "Sr4": {"Vzz_1e21_V_per_m2": 4.6, "asymmetry": 0.76, "isotope": "87Sr", "quadrupole_coupling_size_MHz": 33.9, "highest_NQR_line_MHz": 5.37}, "Cu": {"Vzz_1e21_V_per_m2": -7.14, "asymmetry": 0.58, "Vzz_axis": "along b", "isotope": "63Cu", "quadrupole_coupling_size_MHz": 38.0, "highest_NQR_line_MHz": 20.0}, "In1": {"Vzz_1e21_V_per_m2": -12.4, "asymmetry": 0.85, "isotope": "115In", "quadrupole_coupling_size_MHz": 231, "highest_NQR_line_MHz": 36.2}, "In2": {"Vzz_1e21_V_per_m2": 9.23, "asymmetry": 0.5, "isotope": "115In", "quadrupole_coupling_size_MHz": 172, "highest_NQR_line_MHz": 28.1}, "In3": {"Vzz_1e21_V_per_m2": 9.32, "asymmetry": 0.27, "isotope": "115In", "quadrupole_coupling_size_MHz": 174, "highest_NQR_line_MHz": 28.8}}}, "structure": {"cell": {"a": 4.58, "b": 4.868, "c": 12.357}, "sites": [["Sr", "1a", 0, 0, 0], ["Sr", "1b", 0, 0.5, 0.2953], ["Sr", "1c", 0.5, 0, 0.5118], ["Sr", "1d", 0.5, 0.5, 0.788], ["Cu", "1a", 0, 0, 0.6892], ["In", "1b", 0, 0.5, 0.5938], ["In", "1c", 0.5, 0, 0.2208], ["In", "1d", 0.5, 0.5, 0.0727]], "relaxed_in": "r²SCAN", "starting_structure": "a calculated one from the Alexandria database"}, "ground_state": {"method": "r²SCAN", "program": "dft", "energy_above_hull_meV_per_atom": 53, "magnetic_order": "none"}, "notes_on_the_results": {"notes": ["By Löwdin's projections, Cu's d orbitals hold 9.78 electrons, and dxy + dx²−y² − (dxz + dyz)/2 − dz² is +0.03, with z along the axis of Vzz. These counts move charge from anions to cations, so they compare only between sites with like neighbours, and to about 0.03 electron. A positive imbalance makes Vzz more positive, but uneven p orbitals, which aren't counted, often outweigh it.", "At Sr1, Sr2, Sr3, Sr4, In1, In2 and In3, a coarser mesh of k-points may change the gradient by up to a quarter, or by 0.04 × 10²¹ V/m² where it is small.", "Where the asymmetry is near 1, Vzz's sign and axis say little."]}, "run_times": {"this_property": ["r²SCAN single point with electric field gradients, 2 runs (8 atoms): 22 s (704 k-points) and 40 s (1,430 k-points) on 16 vCPUs (AMD EPYC).", "r²SCAN single point (8 atoms, 336 k-points): 45 s on 4 vCPUs (AMD EPYC).", "Together these used 20 vCPU-minutes."]}}